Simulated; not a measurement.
{"guest": "Cl", "face": "PtSi(011)", "about": "Cl on the face and between the atoms under it. That bears on whether it gathers at the face of a growing film of PtSi, or is buried in it. The face was cut from the crystal with a = 5.66, b = 3.63, c = 5.97 Å, with Si outermost.", "coverage": "1 Cl atom in the cell, or 1.3 on each nm²", "method": "Plane-wave PAW DFT in VASP 6.6.1, with its usual datasets at 450 eV. rev-vdW-DF2 made the structures, from the proposals of the learned potential PET-MAD. RPBE, BEEF-vdW and r²SCAN+rVV10 are single points on those, with all lengths scaled to each one's own lattice. The face is an ideal one, in a small cell with no other defect, and energies are electronic unless they say otherwise. The slab is Pt32Si32, 11.3 Å thick with its lowest 20 atoms held, in a cell of 0.79 nm² by 24.9 Å. Its k-mesh is 3×3 for structures and 4×4 shifted for energies, which are extrapolated from a Gaussian smearing of 0.2 eV, and have a dipole correction. The slab's runs have no spin, and each state was tested for a magnet from one start in rev-vdW-DF2. As the clean slab relaxed, an atom moved by 0.34 Å from the ideal cut. Against rev-vdW-DF2's, lengths are +0.7% in RPBE, +0.5% in BEEF-vdW, -0.5% in r²SCAN+rVV10. A depth is measured from the surface that a ball of radius 4 Å traces as it rolls over the film's nuclei. An atom is on the face where that is negative, shallow down to 2.37 Å, and deep from there to 4.73 Å.", "search": "PET-MAD relaxed 224 starts of the atom, on the face and under it, and found 13 minima that leave the other atoms on their sites. DFT relaxed the lowest few of each zone, and also started in up to three shallow holes where PET-MAD has no minimum. A zone's state is the lowest that ended there. Any structure in which whole planes of the film had slid was set aside, even if lower, since these values are for the unfaulted film. PET-MAD then tried 96 bands between near minima, and 48 pushes of the atom. A top is the highest saddle that DFT converged on the lowest route that was found between two states, and was followed down on both sides. A route may begin at any site on the face whose depth is less than −0.8 Å, since moves along the face are taken to be easier. A lower state or route may exist, and a hop this near the face needn't have the bulk's barrier. Last, as a test, each buried state with a film atom over 0.6 Å off its clean site was shaken at random, by about 0.08 Å an atom, and relaxed again. One such shake can miss an unstable state.", "known_errors": ["Our check against measurements, mostly quoted ones, had only lone atoms in pure metals, with no halogen and only two on a lattice site. It added the interstitials' zero-point energies. For the deepest H's energy against the enthalpy of solution in the bulk, in 14 cases (H), rev-vdW-DF2 was off by a mean 0.11 eV (24% of their mean size), and by 21% in the changes between them, which met our mark. The first figure is 42% in RPBE, 52% in BEEF-vdW and 23% in r²SCAN+rVV10. For the face's state against the deepest, beside the enthalpy of segregation, in 15 cases (C, S, Si and H), rev-vdW-DF2 was off by a mean 0.29 eV (23% of their mean size), and by 56% in the changes between them, which missed our mark. The first figure is 25% in RPBE, 25% in BEEF-vdW and 30% in r²SCAN+rVV10. Those on a lattice site were off by 0.70 eV (50%) and 0.75 eV (79%), against measurements that we had marked beforehand as weak.", "For the barriers against measured ones, most of which are of diffusion in the bulk and were set beside the inner hop's, in 15 cases (C, H, N and O), rev-vdW-DF2 was off by a mean 0.24 eV (18% of their mean size), and by 34% in the changes between them, which missed our mark. The first figure is 17% in RPBE, 19% in BEEF-vdW and 19% in r²SCAN+rVV10.", "In random samples, the differences between a case's states and tops moved by a mean 0.01 eV (1% of their mean size) and at most 0.10 eV, in 174 cases, with two more k-points each way in rev-vdW-DF2. Lone atoms' formation energies then moved by a mean 0.01 eV (1% of their mean size) and at most 0.14 eV, in 171 cases. The Bader charges' grid wasn't tested.", "Our DFT code, a second code with its own datasets, differed on the energies between states and tops by a mean 0.02 eV (1% of their mean size) and at most 0.14 eV, in 122 cases, and in r²SCAN+rVV10 by a mean 0.02 eV (1% of their mean size) and at most 0.15 eV, in 122 cases. It didn't repeat the formation energies.", "On lattice sites, a larger slab moved those differences in rev-vdW-DF2 by a mean 0.11 eV (13% of their mean size) and at most 0.53 eV, in 18 cases, and the formation energies by a mean 0.09 eV (5% of their mean size) and at most 0.59 eV, in 20 cases.", "Between the atoms, a larger slab moved those differences in rev-vdW-DF2 by a mean 0.08 eV (4% of their mean size) and at most 0.37 eV, in 9 cases, and the formation energies by a mean 0.05 eV (4% of their mean size) and at most 0.20 eV, in 9 cases.", "With three times the starts, on the same potential, 1 of 119 states and 1 of 15 tops were new or over 0.05 eV lower."], "states": {"on the face": {"formation_energy_eV": {"from": "HCl less ½ H2, in the gas", "rev-vdW-DF2": -1.54, "RPBE": -1.26, "BEEF-vdW": -1.51, "r²SCAN+rVV10": -1.71, "range": "0.45 eV, 30% of their mean size", "signs": "agree"}, "in_rev-vdW-DF2": {"depth_Å": -2.07, "height_over_the_clean_face's_outermost_atoms_Å": 1.93, "nearest_neighbours_Å": {"Si": [2.07]}, "bader_charge_e": -0.7, "largest_move_of_a_film_atom_Å": 0.1, "strain_energy_of_the_film_without_its_guests_on_the_structures_mesh_eV": 0.05, "wavenumbers_cm-1": "67 87 334", "it_and_its_neighbours_Å": "Cl 0.00 0.00 1.93; Si 0.30 0.31 -0.10"}}, "shallow": "No minimum was found that leaves the other atoms on their sites. DFT's starts there ended 3 with one of the film's atoms moved by over 1.5 Å. The lowest structure at that depth, with one of the film's atoms moved by over 1.5 Å, lies +4.67 eV from the state on the face, in rev-vdW-DF2 on the structures' mesh.", "deep": {"formation_energy_eV": {"from": "HCl less ½ H2, in the gas", "rev-vdW-DF2": 5.02, "RPBE": 5.42, "BEEF-vdW": 5.11, "r²SCAN+rVV10": 5.43, "range": "0.41 eV, 8% of their mean size", "signs": "agree"}, "energy_over_that_on_the_face_eV": {"rev-vdW-DF2": 6.57, "RPBE": 6.68, "BEEF-vdW": 6.62, "r²SCAN+rVV10": 7.14, "range": "0.57 eV, 8% of their mean size", "signs": "agree"}, "in_rev-vdW-DF2": {"depth_Å": 3.86, "height_over_the_clean_face's_outermost_atoms_Å": -4.83, "nearest_neighbours_Å": {"Si": [2.12], "Pt": [2.4, 2.42, 2.47]}, "bader_charge_e": -0.62, "largest_move_of_a_film_atom_Å": 1.06, "strain_energy_of_the_film_without_its_guests_on_the_structures_mesh_eV": 3.9, "wavenumbers_cm-1": "245 296 325", "it_and_its_neighbours_Å": "Cl 0.00 0.00 -4.83; Si -1.12 -1.78 -5.10; Pt -0.97 1.49 -3.22; Pt 0.40 0.59 -7.14; Pt 2.02 -0.69 -3.58"}}}, "barriers": {"rates": "By transition-state theory for one atom, at kT/h over the highest in free energy of the top and the two states, with no tunnelling or count of equivalent paths. Only that atom vibrates, harmonically and as in rev-vdW-DF2, with modes under 50 cm⁻¹ raised to that. At a top it has the two modes across its own motion.", "°C": [200, 300, 400], "from the face to the deep state": {"route": "PET-MAD's route has 8 saddles, of which DFT tried the highest 3. DFT tried the tops of 2 routes.", "inward": {"barrier_eV": {"rev-vdW-DF2": 6.79, "RPBE": 6.81, "BEEF-vdW": 6.81, "r²SCAN+rVV10": 7.29, "range": "0.50 eV, 7% of their mean size"}, "rev-vdW-DF2_zero_point_change_to_the_top_eV": 0.0, "rev-vdW-DF2_prefactor_at_300_°C_per_s": "1.1e+12", "log10_rate_constant_per_s": {"rev-vdW-DF2": [-60.3, -47.7, -38.8], "RPBE": [-60.5, -47.8, -39.0], "BEEF-vdW": [-60.5, -47.8, -38.9], "r²SCAN+rVV10": [-65.6, -52.1, -42.6], "range": [5.3, 4.4, 3.8]}}, "outward": {"no_single_barrier_or_rate": "In rev-vdW-DF2 on the structures' mesh, the route passes a minimum 0.83 eV under this state, at a depth of 2.6 Å, from which it has to climb 1.02 eV. That minimum would hold the atom, and the top's height wouldn't give the time that this way takes.", "top_over_this_state_eV": {"rev-vdW-DF2": 0.22, "RPBE": 0.13, "BEEF-vdW": 0.19, "r²SCAN+rVV10": 0.16, "range": "0.09 eV, 51% of their mean size"}}, "top_in_rev-vdW-DF2": {"depth_Å": 2.55, "height_over_the_clean_face's_outermost_atoms_Å": -2.49, "nearest_neighbours_Å": {"Si": [2.19], "Pt": [2.48, 2.5]}, "bader_charge_e": -0.62, "largest_move_of_a_film_atom_Å": 1.89, "strain_energy_of_the_film_without_its_guests_on_the_structures_mesh_eV": 5.34, "wavenumbers_cm-1": "224 242", "it_and_its_neighbours_Å": "Cl 0.00 0.00 -2.49; Si -1.18 -1.80 -2.89; Pt -1.48 1.81 -3.33; Pt 1.50 -1.07 -4.18"}, "minima_on_its_two_sides_in_rev-vdW-DF2": {"outer": {"is": "with one of the film's atoms moved by over 1.5 Å", "depth_Å": 2.02, "eV_against_the_top_on_the_structures_mesh": -1.84}, "inner": {"is": "with one of the film's atoms moved by over 1.5 Å", "depth_Å": 2.78, "eV_against_the_top_on_the_structures_mesh": -0.91}}}}, "doubts": ["Some of these results are doubtful; see the notes after them."], "notes_on_the_results": {"doubts": ["The deep state isn't the lowest that was found. A structure with one of the film's atoms moved by over 1.5 Å lies 0.72 eV lower, in rev-vdW-DF2 on the structures' mesh, and such structures weren't sought for themselves.", "The top before the deep state is mainly a motion of other atoms than the one that goes in, so its prefactors are rough."]}, "run_times": ["rev-vdW-DF2 single points on a crystal at several volumes in VASP (8 atoms): 790 s on 16 vCPUs (AMD EPYC).", "RPBE single points on a crystal at several volumes in VASP (8 atoms): 208 s on 16 vCPUs (AMD EPYC).", "BEEF-vdW single points on a crystal at several volumes in VASP (8 atoms): 862 s on 16 vCPUs (AMD EPYC).", "r²SCAN+rVV10 single points on a crystal at several volumes in VASP (8 atoms): 845 s on 16 vCPUs (AMD EPYC).", "a search with the learned potential PET-MAD, 5 runs (64 to 65 atoms): 24 to 8,065 s each on 16 vCPUs (AMD EPYC, Intel Xeon).", "rev-vdW-DF2 relaxation of a slab in VASP, with the learned potential PET-MAD choosing the steps, 14 runs (64 to 65 atoms): 320 to 6,487 s each on 16 vCPUs (AMD EPYC, Intel Xeon).", "rev-vdW-DF2 single point on a slab in VASP, with Bader's charges by critic2, 5 runs (64 to 65 atoms): 338 to 545 s each on 16 vCPUs (AMD EPYC, Intel Xeon).", "RPBE, BEEF-vdW and r²SCAN+rVV10 single points on a slab in VASP, 4 runs (64 to 65 atoms): 1,491 to 3,516 s each on 16 vCPUs (AMD EPYC, Intel Xeon).", "rev-vdW-DF2 test for spin in VASP (64 atoms): 1,245 s on 16 vCPUs (AMD EPYC).", "rev-vdW-DF2 test for spin, force constants of a guest, and single point without it in VASP, 3 runs (65 atoms): 2,953 to 12,874 s each on 16 vCPUs (AMD EPYC, Intel Xeon).", "rev-vdW-DF2 search for a saddle in VASP, with the learned potential PET-MAD choosing the steps, 4 runs (65 atoms): 1,205 to 1,665 s each on 16 vCPUs (AMD EPYC, Intel Xeon).", "rev-vdW-DF2 relaxations from a saddle's two sides in VASP, with the learned potential PET-MAD choosing the steps (65 atoms): 2,763 s on 16 vCPUs (Intel Xeon).", "rev-vdW-DF2 band between two minima in VASP, with the learned potential PET-MAD choosing the steps (65 atoms): 14,388 s on 32 vCPUs (AMD EPYC).", "rev-vdW-DF2 relaxation of a molecule, and its single points in four functionals, in VASP, 2 runs (2 atoms): 132 to 182 s each on 16 vCPUs (AMD EPYC)."]}